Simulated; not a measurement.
{"formula": "Pd4Se", "space_group": "P-42_1c", "property": "surface energy and work function", "of": {"face": "(0 0 1)", "termination": "half a plane of Se, with 2 Pd at 0.89 Å beneath it as cut"}, "method": {"name": "r²SCAN on a slab", "program": "dft", "known_error": "In our r²SCAN tests, work functions were 0.2 eV too low on average and up to 0.7 (37 faces of 16 crystals), and five elements' mean surface energies within 21% of measurement; compounds' are untested."}, "notes": ["The surface stress is rough: in our test on one face of a metal, it went from 0.8 to 1.9 N/m with the mesh and the thickness.", "The cut leaves half of one plane on each side, and a face that ends in a whole plane can have very different values.", "The cut breaks 28.8 Pd–Pd (2.84 to 2.95 Å) and 14.4 Pd–Se (2.47 to 2.51 Å) bonds per nm², for the two new faces together.", "The slab is bare and stoichiometric. A learned potential (PET-OMat) chose its cut and starting positions, from which r²SCAN relaxed it. A reconstruction may have been missed, and no other thickness was tried."], "structure": {"cell": {"a": 5.273, "c": 5.689}, "sites": [["Pd", "8e", 0.1296, 0.2681, 0.3441], ["Se", "2a", 0, 0, 0]], "relaxed_in": "r²SCAN", "starting_structure": "a calculated one from the Materials Project", "slab": {"atoms": 60, "thickness_A": 17.1, "surface_cell": {"a": 7.46, "b": 7.46, "gamma": 90.0}}}, "values": {"surface_energy_J_per_m2": 1.2, "work_function_eV": 4.94, "tensile_surface_stress_averaged_over_directions_N_per_m": 1.5, "outer_atoms_move_out_from_slab_middle_A": {"Se": 0.0}}, "ground_state": {"method": "r²SCAN", "program": "dft", "energy_above_hull_meV_per_atom": 0, "magnetic_order": "none"}, "notes_on_the_results": {"notes": ["Another cut of this face gives 1.21 J/m², as the mean of its two sides."]}, "run_times": {"this_property": ["The learned potential PET-OMat, screening and relaxations of candidate slabs, 4 runs (at most 112 atoms): from 36 s (1 face) to 6.7 min (13 faces) on 16 vCPUs (AMD EPYC), summing to 9.6 min.", "r²SCAN relaxation in a fixed cell, 5 runs (cell with vacuum): from 7.4 min (30 atoms, 49 k-points, 4 steps) to 25 min (50 atoms, 28 k-points, 5 steps) on 16 vCPUs, summing to 68 min.", "r²SCAN single point, 10 runs: from 28 s (10 atoms, 1,452 k-points) to 8.4 min (60 atoms, 49 k-points, cell with vacuum) on 16 vCPUs, summing to 30 min.", "Together these used 29 vCPU-hours.", "These runs were for 5 cuts of its faces together."]}}